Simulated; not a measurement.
{"series": "Al(C2H5)Br2* → Al(C2H5)Br* + Br*, on the clean faces of conductors", "what_changes": "the face", "about": "These values are gathered from the members' own records, and the series may have further members that aren't given here. A pair of members is compared in the methods that have both. The methods disagree on it if two put it in opposite orders, each by more than any stated margin, and it's otherwise too close to tell if one is within that margin. Signs are counted likewise. A percentage is null where the mean size is within the margin. Agreement between methods doesn't show that they're right.", "quantities": [{"quantity": "the reaction's energy, in eV", "methods_and_checks": ["Plane-wave PAW DFT. rev-vdW-DF2 made the structures and vibrations, from starts that learned potentials proposed, and r²SCAN+rVV10, optB88-vdW and RPBE are single points on those structures. optB88-vdW is close kin to rev-vdW-DF2, so their agreement shows little, and RPBE has no dispersion, so it binds large fragments too weakly. A star marks what is adsorbed. Each fragment is alone in its cell on a clean face, where a film that grows is crowded and rough. Energies are electronic, with no zero-point energy unless they say so. Against 9 binding energies of H, O and small molecules on Ru, Rh and Ir, derived from measurements, the mean absolute error was 0.33 eV (29% of the mean size) in rev-vdW-DF2, 0.49 (43%) in r²SCAN+rVV10, 0.33 (29%) in optB88-vdW and 0.29 (25%) in RPBE. In rev-vdW-DF2, all of them were too strong. RPBE's error is mostly that of NH₃ and two alkanes, which it binds too weakly or not at all. In rev-vdW-DF2, 7 differences between them of over 0.2 eV (0.61 on average) were 25% off, and 100% had the right sign. So rev-vdW-DF2 missed our pass mark (0.2 eV and 25%, with differences under 50% off and 85% right in sign). Trends between faces are barely tested. No measured case had a halogen, a precursor or a large ligand, or was on Mo or a compound. In all 26 whole reactions that were checked against tabulated enthalpies (of metal halides, carbonyls and RuO₄), all four methods put the way from the gaseous precursor to the film too far uphill, by a mean 1.6 to 1.9 eV a molecule (47% to 57% of the mean size). Their spread doesn't show this error, and how it's shared among the steps is unknown."], "members": [{"member": "Al₃Sc(111)", "rev-vdW-DF2": -0.11, "r²SCAN+rVV10": -0.13, "optB88-vdW": -0.08, "RPBE": -0.24}, {"member": "Al₃Ta(110)", "rev-vdW-DF2": 0.37, "r²SCAN+rVV10": 0.44, "optB88-vdW": 0.38, "RPBE": 0.3}, {"member": "Al₃Ti(110)", "rev-vdW-DF2": 0.13, "r²SCAN+rVV10": 0.13, "optB88-vdW": 0.14, "RPBE": 0.02}, {"member": "D0₂₃-ZrAl₃(110)", "rev-vdW-DF2": -0.08, "r²SCAN+rVV10": -0.08, "optB88-vdW": -0.06, "RPBE": -0.22}, {"member": "γ-TiAl(110)", "rev-vdW-DF2": 0.09, "r²SCAN+rVV10": 0.11, "optB88-vdW": 0.1, "RPBE": 0.01}], "agreement": {"margin": 0.05, "all methods but RPBE": {"on_each_member's_sign": {"agree": 5, "disagree": 0}, "on_each_pair's_order": {"agree": 8, "disagree": 0, "too_close_to_tell": 2}}, "all methods": {"on_each_member's_sign": {"agree": 3, "disagree": 0, "too_close_to_tell": 2}, "on_each_pair's_order": {"agree": 8, "disagree": 0, "too_close_to_tell": 2}}, "r²SCAN+rVV10 against rev-vdW-DF2": {"on_each_member's_sign": {"agree": 5, "disagree": 0}, "on_each_pair's_order": {"agree": 8, "disagree": 0, "too_close_to_tell": 2}, "mean_difference": 0.014, "mean_absolute_difference_as_percent_of_the_mean_size": 14.1, "mean_absolute_difference_in_changes_between_members_as_percent_of_their_mean_size": 17.1}, "optB88-vdW against rev-vdW-DF2": {"on_each_member's_sign": {"agree": 5, "disagree": 0}, "on_each_pair's_order": {"agree": 8, "disagree": 0, "too_close_to_tell": 2}, "mean_difference": 0.016, "mean_absolute_difference_as_percent_of_the_mean_size": 10.3, "mean_absolute_difference_in_changes_between_members_as_percent_of_their_mean_size": 4.3}, "RPBE against rev-vdW-DF2": {"on_each_member's_sign": {"agree": 3, "disagree": 0, "too_close_to_tell": 2}, "on_each_pair's_order": {"agree": 8, "disagree": 0, "too_close_to_tell": 2}, "mean_difference": -0.106, "mean_absolute_difference_as_percent_of_the_mean_size": 67.9, "mean_absolute_difference_in_changes_between_members_as_percent_of_their_mean_size": 16.2}}}, {"quantity": "the barrier, as the rise from the reactants to the highest of them, the top and the products, in eV", "methods_and_checks": ["Plane-wave PAW DFT. rev-vdW-DF2 made the structures and vibrations, from starts that learned potentials proposed, and r²SCAN+rVV10, optB88-vdW and RPBE are single points on those structures. optB88-vdW is close kin to rev-vdW-DF2, so their agreement shows little, and RPBE has no dispersion, so it binds large fragments too weakly. A star marks what is adsorbed. Each fragment is alone in its cell on a clean face, where a film that grows is crowded and rough. Energies are electronic, with no zero-point energy unless they say so. Against 15 barriers of small molecules on Ru, Rh, Ir and NiAl, derived from measurements (three are those of functionals that match molecular beams, one of them RPBE), the mean absolute error was 0.41 eV (46% of the mean size) in rev-vdW-DF2, 0.50 (55%) in r²SCAN+rVV10, 0.35 (39%) in optB88-vdW and 0.16 (18%) in RPBE. On average rev-vdW-DF2 put the 7 from the gas 0.56 eV (77%) too low, the 5 splittings on the surface 0.29 eV (31%) too low and the 3 recombinations 0.28 eV (22%) too high. In rev-vdW-DF2, 29 differences between them of over 0.2 eV (0.87 on average) were 58% off, and 86% had the right sign. So rev-vdW-DF2 missed our pass mark (0.2 eV and 25%, with differences under 50% off and 85% right in sign). RPBE met it. Trends between faces are barely tested. No measured case had a halogen, a precursor or a large ligand, or was on Mo or a silicide. In all 26 whole reactions that were checked against tabulated enthalpies (of metal halides, carbonyls and RuO₄), all four methods put the way from the gaseous precursor to the film too far uphill, by a mean 1.6 to 1.9 eV a molecule (47% to 57% of the mean size). Their spread doesn't show this error, and how it's shared among the steps is unknown."], "members": [{"member": "Al₃Sc(111)", "rev-vdW-DF2": 0.1, "r²SCAN+rVV10": 0.13, "optB88-vdW": 0.11, "RPBE": 0.1}, {"member": "Al₃Ta(110)", "note": "In DFT a rough band between a minimum of the reactants and one of the products showed no saddle above both, so the top is the highest minimum on it.", "rev-vdW-DF2": 0.37, "r²SCAN+rVV10": 0.44, "optB88-vdW": 0.38, "RPBE": 0.3}, {"member": "Al₃Ti(110)", "rev-vdW-DF2": 0.13, "r²SCAN+rVV10": 0.13, "optB88-vdW": 0.14, "RPBE": 0.09}, {"member": "D0₂₃-ZrAl₃(110)", "rev-vdW-DF2": 0.03, "r²SCAN+rVV10": 0.05, "optB88-vdW": 0.04, "RPBE": 0.02}, {"member": "γ-TiAl(110)", "rev-vdW-DF2": 0.09, "r²SCAN+rVV10": 0.12, "optB88-vdW": 0.1, "RPBE": 0.09}], "agreement": {"margin": 0.05, "all methods but RPBE": {"on_each_member's_sign": {"agree": 4, "disagree": 0, "too_close_to_tell": 1}, "on_each_pair's_order": {"agree": 7, "disagree": 0, "too_close_to_tell": 3}}, "all methods": {"on_each_member's_sign": {"agree": 4, "disagree": 0, "too_close_to_tell": 1}, "on_each_pair's_order": {"agree": 7, "disagree": 0, "too_close_to_tell": 3}}, "r²SCAN+rVV10 against rev-vdW-DF2": {"on_each_member's_sign": {"agree": 4, "disagree": 0, "too_close_to_tell": 1}, "on_each_pair's_order": {"agree": 7, "disagree": 0, "too_close_to_tell": 3}, "mean_difference": 0.03, "mean_absolute_difference_as_percent_of_the_mean_size": 20.8, "mean_absolute_difference_in_changes_between_members_as_percent_of_their_mean_size": 20.8}, "optB88-vdW against rev-vdW-DF2": {"on_each_member's_sign": {"agree": 4, "disagree": 0, "too_close_to_tell": 1}, "on_each_pair's_order": {"agree": 7, "disagree": 0, "too_close_to_tell": 3}, "mean_difference": 0.01, "mean_absolute_difference_as_percent_of_the_mean_size": 6.9, "mean_absolute_difference_in_changes_between_members_as_percent_of_their_mean_size": 0.0}, "RPBE against rev-vdW-DF2": {"on_each_member's_sign": {"agree": 4, "disagree": 0, "too_close_to_tell": 1}, "on_each_pair's_order": {"agree": 7, "disagree": 0, "too_close_to_tell": 3}, "mean_difference": -0.024, "mean_absolute_difference_as_percent_of_the_mean_size": 16.7, "mean_absolute_difference_in_changes_between_members_as_percent_of_their_mean_size": 25.0}}}]}